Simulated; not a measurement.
{"formula": "Na2CO3", "space_group": "C2/m", "property": "large polarons", "method": {"name": "r²SCAN, by Fröhlich's model and Feynman's solution of it, from the band masses, the Born charges and the vibrations at Γ", "program": "dft", "known_error": "In our tests on six simple semiconductors and halides, the electrons' coupling lay within 20% of the value that follows from measurements in five (listed by Devreese, arXiv:cond-mat/0004497) and was half of it in CuCl (whose measured phonon we took from memory), and holes, edges of d or f bands and compounds of Pb, Bi or Po weren't tested."}, "notes": ["Masses are in electron masses, at the polar phonons' energy from each band edge, and α is the Fröhlich coupling. The model leaves out short-range forces, which can trap a carrier whatever its α.", "Here k is in the reciprocal vectors of the cell that is given.", "The remaining notes are on the crystal's structure and ground state.", "The gap in r²SCAN is typically 20 to 30% too narrow, by our tests."], "caution": "Some of these results are doubtful; see the notes after them.", "values": {"electron_frohlich_coupling": null, "electron_polaron_binding_meV": null, "electron_polaron_mass_m_e": null, "hole_frohlich_coupling": null, "hole_polaron_binding_meV": null, "hole_polaron_mass_m_e": null, "mean_longitudinal_polar_phonon_meV": null}, "structure": {"cell": {"a": 8.813, "b": 5.276, "c": 5.949, "beta": 103.11}, "sites": [["Na", "2a", 0, 0, 0], ["Na", "2c", 0, 0, 0.5], ["Na", "4i", 0.3312, 0, 0.2603], ["C", "4i", 0.3361, 0, 0.7504], ["O", "4i", 0.2125, 0, 0.8312], ["O", "8j", 0.1017, 0.2892, 0.2914]], "relaxed_in": "r²SCAN", "starting_structure": "a calculated one from the Materials Project"}, "ground_state": {"method": "r²SCAN", "program": "dft", "energy_above_hull_meV_per_atom": 0, "magnetic_order": "none"}, "notes_on_the_results": {"notes": ["A vibration at Γ is imaginary, at 56i cm⁻¹, so the crystal would distort. That vibration's kinetic energy is 98% O.", "ε∞ is 2.27. What follows is for the undistorted crystal, and leaves out any vibration that stays imaginary with the long wave's own field. By the others, 1/ε∞ − 1/ε₀, as a mean over directions, is 0.297. The longitudinal polar modes that screen most lie between 22 and 191 meV. One mean stands for them only roughly. Of all this, only ε∞ counts as a value.", "Electrons, at Γ: the conductivity mass is 0.61, and α uses ⟨√m⟩² = 0.62. Summed over the polar modes, α is 4.17, and with a mean phonon of 47 meV the length √(ħ/2mω) is 11.4 Å. The polaron is bound by 210 meV, and its mass is 1.7. None of these numbers for the electrons counts as a value, since the crystal would distort.", "Holes, at the zone-boundary point k = (0, 0, 0.5): the conductivity mass is 3.2, and α uses ⟨√m⟩² = 4.0. Summed over the polar modes, α is 11.01, and with a mean phonon of 46 meV the length √(ħ/2mω) is 4.5 Å. The polaron is bound by 722 meV, and its mass is 1800. With the band's anisotropy, the coupling is taken to add to the polaron's mass as α = 13.88 would in a round band. By direction and band, the masses run from about 1.9 to 30 or more, so one mass stands for them only roughly. The polaron's binding and mass are unsure, since so strongly coupled a carrier may well trap itself and hop, which a large polaron's model doesn't describe. None of these numbers for the holes counts as a value, since the crystal would distort."]}, "run_times": {"this_property": ["r²SCAN DFPT Γ-point phonons, permittivity and Born charges with their ground state (12 atoms, 72 k-points, further k-points of its own for the field's response): 18 s on 16 vCPUs (AMD EPYC).", "r²SCAN single point with band energies, 2 runs (12 atoms, 72 k-points, bands at 105 k-points): 11 to 15 s each on 4 vCPUs (AMD EPYC).", "Together these used 6.5 vCPU-minutes."]}}